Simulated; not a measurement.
{"material": "Si₀.₃₄₃₇₅Ge₀.₆₅₆₂₅/Ge on Ge(001)", "family": "junctions of silicon, germanium and tin", "design": {"substrate": "Ge", "face": "001", "first": "Si0.34375Ge0.65625", "second": "Ge"}, "junction": "Si₀.₃₄₃₇₅Ge₀.₆₅₆₂₅/Ge on Ge(001)", "substrate": "Ge", "face": "001", "method": "VASP. Each layer is strained to the substrate's lattice and relaxed in r²SCAN+rVV10. Its band edges are HSE06's, plus the shift that spin–orbit coupling gives the valence edge in r²SCAN. A superlattice of the two, relaxed in r²SCAN, lines them up. An alloy's conduction edge is the centre of its lowest unfolded valley. Its valence edge comes from the centre of its cell's three top levels, split again by the standard three-band formula, with its parents' calculated splitting under this strain and the cell's own strength of spin–orbit coupling.", "check_against_measurements": {"summary": "Against 19 measured junctions on (001), the barrier for holes missed by 0.10 eV on average, which passed narrowly. Most were measured by only one laboratory each, 17 have pure silicon as one side, and only three differ in tin, by up to 10%. The four barriers for electrons all join silicon to alloys with at most 35% germanium, so those in germanium-rich or tin alloys are unchecked, as are junctions of germanium with its tin alloys, the (110) face and the gaps.", "properties": {"barrier for holes": {"bar": "met", "least_change_taken_as_resolved": "0.2 eV"}, "barrier for electrons": {"bar": "missed, with only four measured junctions against the six needed, though those were 0.05 eV off on average", "least_change_taken_as_resolved": "0.2 eV"}}}, "limits": "The atoms are at rest and the interfaces abrupt. Each layer is taken as coherent and uniform, whether or not it could be grown so. This method's gaps are mostly too small, by up to about 0.3 eV in cubic III–V compounds, 0.5 in cubic II–VI ones and 0.9 in ZnO, so it can close a narrow gap that is really open. Against the centre of the top levels in cells of 256 atoms, in r²SCAN without spin–orbit coupling, an alloy's valence edge was mostly within 0.04 eV, but up to 0.12 too low in alloys of very unlike anions, whose highest, partly localised level lay up to 0.18 above it. The small cell also mixes the valleys, so the conduction edge can lie 0.3 eV above the cell's lowest level, and is then uncertain by about 0.1.", "definition": "A barrier is the step in energy that a carrier meets in passing from the first layer into the second, as the mean of the superlattice's two interfaces. For electrons it is the second layer's conduction edge less the first's, and for holes the first layer's valence edge less the second's.", "barriers_eV": {"HSE06": {"electrons": 0.179, "holes": -0.139}, "HSE06 with spin–orbit coupling": {"electrons": 0.179, "holes": -0.201}}, "alignment_as_calculated": "of type II, with electrons in the first layer and holes in the second, whose edges lie 0.54 eV apart, though its smaller barrier is near enough to zero for the method's error to change the type", "first_layer": {"material": "Si0.34375Ge0.65625", "cell": "one special quasirandom structure of 32 atoms", "unstrained_a_by_Vegards_law_A": 5.575, "mean_strain_in_plane_percent": 1.35, "strain_along_growth_axis_percent": -1.18, "mean_tensile_stress_in_plane_GPa": 2.2, "mean_bond_lengths_A": {"Ge–Ge": 2.452, "Si–Ge": 2.415, "Si–Si": 2.376}, "band_gap_eV": {"HSE06": 0.772, "HSE06 with spin–orbit coupling": 0.737}, "HSE06_valleys_above_conduction_edge_eV": {"Δ": [0.27, 0.26, 0.0], "X": [0.38, 0.38, 0.14], "L": [0.29, 0.27, 0.27, 0.29], "Γ": [0.93]}, "splitting_of_top_two_valence_bands_from_its_parents_under_this_strain_eV": 0.14, "small_cells_own_highest_level_above_the_valence_edge_eV": -0.0, "structure_before_relaxing": {"cell_A": [[7.99, 0.0, 0.0], [0.0, 7.99, 0.0], [0.0, 0.0, 11.011]], "symbols": ["Ge", "Ge", "Ge", "Si", "Si", "Ge", "Ge", "Ge", "Ge", "Ge", "Si", "Ge", "Si", "Si", "Si", "Ge", "Ge", "Ge", "Ge", "Ge", "Si", "Si", "Ge", "Ge", "Ge", "Si", "Si", "Ge", "Ge", "Ge", "Si", "Ge"], "positions_A": [[0.0, 0.0, 0.688], [1.998, 0.0, 2.065], [1.998, 1.998, 3.441], [0.0, 1.998, 4.817], [0.0, 0.0, 6.194], [1.998, 0.0, 7.57], [1.998, 1.998, 8.946], [0.0, 1.998, 10.323], [0.0, 3.995, 0.688], [1.998, 3.995, 2.065], [1.998, 5.993, 3.441], [0.0, 5.993, 4.817], [0.0, 3.995, 6.194], [1.998, 3.995, 7.57], [1.998, 5.993, 8.946], [0.0, 5.993, 10.323], [3.995, 0.0, 0.688], [5.993, 0.0, 2.065], [5.993, 1.998, 3.441], [3.995, 1.998, 4.817], [3.995, 0.0, 6.194], [5.993, 0.0, 7.57], [5.993, 1.998, 8.946], [3.995, 1.998, 10.323], [3.995, 3.995, 0.688], [5.993, 3.995, 2.065], [5.993, 5.993, 3.441], [3.995, 5.993, 4.817], [3.995, 3.995, 6.194], [5.993, 3.995, 7.57], [5.993, 5.993, 8.946], [3.995, 5.993, 10.323]]}, "structure_after_relaxing": {"cell_A": [[7.99, 0.0, 0.0], [0.0, 7.99, 0.0], [0.0, 0.0, 11.018]], "symbols": ["Ge", "Ge", "Ge", "Si", "Si", "Ge", "Ge", "Ge", "Ge", "Ge", "Si", "Ge", "Si", "Si", "Si", "Ge", "Ge", "Ge", "Ge", "Ge", "Si", "Si", "Ge", "Ge", "Ge", "Si", "Si", "Ge", "Ge", "Ge", "Si", "Ge"], "positions_A": [[0.004, -0.017, 0.681], [1.989, -0.03, 2.094], [1.968, 1.989, 3.489], [-0.003, 2.0, 4.881], [-0.028, 0.01, 6.192], [1.994, -0.026, 7.542], [1.993, 2.025, 8.922], [-0.005, 1.999, 10.332], [-0.031, 4.015, 0.706], [1.994, 4.023, 2.1], [1.993, 5.999, 3.468], [-0.003, 5.989, 4.826], [0.025, 3.984, 6.198], [1.967, 4.021, 7.563], [1.989, 5.968, 8.911], [-0.005, 5.992, 10.27], [3.991, -0.014, 0.687], [6.001, -0.028, 2.093], [6.024, 2.025, 3.468], [4.0, 1.974, 4.861], [4.024, -0.016, 6.212], [5.997, -0.027, 7.54], [5.996, 1.967, 8.914], [3.999, 2.003, 10.327], [4.026, 4.01, 0.712], [5.997, 4.023, 2.1], [5.998, 5.968, 3.447], [4.0, 6.016, 4.803], [3.968, 4.011, 6.219], [6.023, 4.021, 7.562], [6.0, 6.02, 8.905], [3.999, 5.988, 10.265]]}}, "second_layer": {"material": "Ge", "cell": "four atoms", "unstrained_a_by_Vegards_law_A": 5.65, "mean_strain_in_plane_percent": 0.0, "strain_along_growth_axis_percent": 0.0, "mean_tensile_stress_in_plane_GPa": -0.0, "mean_bond_lengths_A": {"Ge–Ge": 2.447}, "band_gap_eV": {"HSE06": 0.812, "HSE06 with spin–orbit coupling": 0.716}, "HSE06_valleys_above_conduction_edge_eV": {"L": [-0.0, -0.0, 0.0, 0.0], "Γ": [0.09], "Δ": [0.24, 0.24, 0.24], "X": [0.44, 0.44, 0.44]}, "r2SCAN_splitting_of_top_two_valence_bands_eV": 0.0, "structure_before_relaxing": {"cell_A": [[3.995, 0.0, 0.0], [0.0, 3.995, 0.0], [0.0, 0.0, 5.65]], "symbols": ["Ge", "Ge", "Ge", "Ge"], "positions_A": [[0.0, 0.0, 0.706], [1.998, 0.0, 2.119], [1.998, 1.998, 3.531], [0.0, 1.998, 4.944]]}, "structure_after_relaxing": {"cell_A": [[3.995, 0.0, 0.0], [0.0, 3.995, 0.0], [0.0, 0.0, 5.65]], "symbols": ["Ge", "Ge", "Ge", "Ge"], "positions_A": [[0.0, 0.0, 0.706], [1.998, 0.0, 2.119], [1.998, 1.998, 3.531], [0.0, 1.998, 4.944]]}}, "superlattice_before_relaxing": {"cell_A": [[7.99, 0.0, 0.0], [0.0, 7.99, 0.0], [0.0, 0.0, 33.477]], "symbols": ["Ge", "Ge", "Ge", "Si", "Si", "Ge", "Ge", "Ge", "Ge", "Ge", "Si", "Ge", "Si", "Si", "Si", "Ge", "Ge", "Ge", "Ge", "Ge", "Si", "Si", "Ge", "Ge", "Ge", "Si", "Si", "Ge", "Ge", "Ge", "Si", "Ge", "Ge", "Ge", "Ge", "Si", "Ge", "Ge", "Si", "Ge", "Ge", "Ge", "Ge", "Ge", "Ge", "Si", "Si", "Ge", "Ge", "Ge", "Ge", "Ge", "Ge", "Ge", "Ge", "Ge", "Ge", "Ge", "Ge", "Ge", "Ge", "Ge", "Ge", "Ge", "Ge", "Ge", "Ge", "Ge", "Ge", "Ge", "Ge", "Ge", "Ge", "Ge", "Ge", "Ge", "Ge", "Ge", "Ge", "Ge", "Ge", "Ge", "Ge", "Ge", "Ge", "Ge", "Ge", "Ge", "Ge", "Ge", "Ge", "Ge", "Ge", "Ge", "Ge", "Ge"], "positions_A": [[0.004, 7.973, 0.681], [1.989, 7.961, 2.094], [1.968, 1.989, 3.489], [7.987, 2.0, 4.881], [7.962, 0.01, 6.192], [1.994, 7.964, 7.542], [1.993, 2.025, 8.922], [7.985, 1.999, 10.332], [7.959, 4.015, 0.706], [1.994, 4.023, 2.1], [1.993, 5.999, 3.468], [7.987, 5.989, 4.826], [0.025, 3.984, 6.198], [1.967, 4.021, 7.563], [1.989, 5.968, 8.911], [7.986, 5.992, 10.27], [3.991, 7.977, 0.687], [6.001, 7.962, 2.093], [6.024, 2.025, 3.468], [4.0, 1.974, 4.861], [4.024, 7.974, 6.212], [5.997, 7.963, 7.54], [5.996, 1.967, 8.914], [3.999, 2.003, 10.327], [4.026, 4.01, 0.712], [5.997, 4.023, 2.1], [5.998, 5.968, 3.447], [4.0, 6.016, 4.803], [3.968, 4.011, 6.219], [6.023, 4.021, 7.562], [6.0, 6.02, 8.905], [3.999, 5.988, 10.265], [0.004, 7.973, 11.699], [1.989, 7.961, 13.112], [1.968, 1.989, 14.507], [7.987, 2.0, 15.899], [7.959, 4.015, 11.724], [1.994, 4.023, 13.119], [1.993, 5.999, 14.486], [7.987, 5.989, 15.844], [3.991, 7.977, 11.705], [6.001, 7.962, 13.111], [6.024, 2.025, 14.486], [4.0, 1.974, 15.879], [4.026, 4.01, 11.73], [5.997, 4.023, 13.118], [5.998, 5.968, 14.465], [4.0, 6.016, 15.821], [7.99, 7.99, 17.233], [1.998, 7.99, 18.646], [1.998, 1.998, 20.058], [7.99, 1.998, 21.471], [7.99, 7.99, 22.883], [1.998, 7.99, 24.296], [1.998, 1.998, 25.708], [7.99, 1.998, 27.121], [7.99, 7.99, 28.533], [1.998, 7.99, 29.946], [1.998, 1.998, 31.358], [7.99, 1.998, 32.771], [7.99, 3.995, 17.233], [1.998, 3.995, 18.646], [1.998, 5.993, 20.058], [7.99, 5.993, 21.471], [7.99, 3.995, 22.883], [1.998, 3.995, 24.296], [1.998, 5.993, 25.708], [7.99, 5.993, 27.121], [7.99, 3.995, 28.533], [1.998, 3.995, 29.946], [1.998, 5.993, 31.358], [7.99, 5.993, 32.771], [3.995, 7.99, 17.233], [5.993, 7.99, 18.646], [5.993, 1.998, 20.058], [3.995, 1.998, 21.471], [3.995, 7.99, 22.883], [5.993, 7.99, 24.296], [5.993, 1.998, 25.708], [3.995, 1.998, 27.121], [3.995, 7.99, 28.533], [5.993, 7.99, 29.946], [5.993, 1.998, 31.358], [3.995, 1.998, 32.771], [3.995, 3.995, 17.233], [5.993, 3.995, 18.646], [5.993, 5.993, 20.058], [3.995, 5.993, 21.471], [3.995, 3.995, 22.883], [5.993, 3.995, 24.296], [5.993, 5.993, 25.708], [3.995, 5.993, 27.121], [3.995, 3.995, 28.533], [5.993, 3.995, 29.946], [5.993, 5.993, 31.358], [3.995, 5.993, 32.771]]}, "superlattice_after_relaxing": {"cell_A": [[7.99, 0.0, 0.0], [0.0, 7.99, 0.0], [0.0, 0.0, 33.477]], "symbols": ["Ge", "Ge", "Ge", "Si", "Si", "Ge", "Ge", "Ge", "Ge", "Ge", "Si", "Ge", "Si", "Si", "Si", "Ge", "Ge", "Ge", "Ge", "Ge", "Si", "Si", "Ge", "Ge", "Ge", "Si", "Si", "Ge", "Ge", "Ge", "Si", "Ge", "Ge", "Ge", "Ge", "Si", "Ge", "Ge", "Si", "Ge", "Ge", "Ge", "Ge", "Ge", "Ge", "Si", "Si", "Ge", "Ge", "Ge", "Ge", "Ge", "Ge", "Ge", "Ge", "Ge", "Ge", "Ge", "Ge", "Ge", "Ge", "Ge", "Ge", "Ge", "Ge", "Ge", "Ge", "Ge", "Ge", "Ge", "Ge", "Ge", "Ge", "Ge", "Ge", "Ge", "Ge", "Ge", "Ge", "Ge", "Ge", "Ge", "Ge", "Ge", "Ge", "Ge", "Ge", "Ge", "Ge", "Ge", "Ge", "Ge", "Ge", "Ge", "Ge", "Ge"], "positions_A": [[-0.002, 7.983, 0.681], [1.987, 7.968, 2.098], [1.966, 1.987, 3.505], [7.987, 2.0, 4.891], [7.961, 0.009, 6.193], [1.993, 7.963, 7.538], [1.993, 2.026, 8.915], [7.985, 1.998, 10.326], [7.964, 4.005, 0.719], [1.993, 4.017, 2.118], [1.993, 6.002, 3.47], [7.987, 5.989, 4.828], [0.025, 3.986, 6.199], [1.967, 4.023, 7.56], [1.988, 5.968, 8.905], [7.986, 5.994, 10.261], [3.997, 7.989, 0.702], [6.004, 7.969, 2.106], [6.026, 2.027, 3.481], [4.001, 1.973, 4.868], [4.025, 7.973, 6.213], [5.997, 7.962, 7.537], [5.996, 1.966, 8.908], [3.998, 2.003, 10.319], [4.022, 3.999, 0.73], [5.998, 4.017, 2.108], [6.0, 5.967, 3.448], [4.0, 6.018, 4.803], [3.968, 4.013, 6.219], [6.023, 4.022, 7.561], [6.0, 6.022, 8.899], [3.998, 5.989, 10.254], [0.005, 7.971, 11.694], [1.992, 7.958, 13.109], [1.969, 1.999, 14.489], [7.985, 2.002, 15.861], [7.957, 4.016, 11.712], [1.994, 4.025, 13.098], [1.997, 5.989, 14.476], [7.986, 5.986, 15.819], [3.989, 7.975, 11.695], [5.997, 7.96, 13.098], [6.021, 2.025, 14.465], [4.0, 2.0, 15.859], [4.028, 4.012, 11.716], [5.996, 4.026, 13.105], [5.993, 5.968, 14.452], [4.0, 5.989, 15.818], [7.984, 8.007, 17.224], [1.992, 7.988, 18.647], [1.997, 1.996, 20.062], [7.991, 1.996, 21.476], [7.991, 7.99, 22.889], [1.998, 7.99, 24.299], [1.998, 1.997, 25.71], [7.991, 1.997, 27.123], [7.992, 7.991, 28.538], [1.999, 7.993, 29.956], [1.999, 2.005, 31.368], [7.986, 2.006, 32.774], [7.99, 3.976, 17.235], [1.994, 3.996, 18.655], [1.994, 5.993, 20.064], [7.991, 5.994, 21.479], [7.991, 3.994, 22.887], [1.998, 3.995, 24.299], [1.998, 5.993, 25.711], [7.991, 5.993, 27.124], [7.991, 3.994, 28.534], [1.999, 3.993, 29.944], [2.001, 5.986, 31.359], [7.986, 5.985, 32.758], [4.001, 7.981, 17.248], [5.998, 7.988, 18.657], [5.994, 1.997, 20.065], [3.995, 1.996, 21.474], [3.995, 7.989, 22.886], [5.992, 7.99, 24.299], [5.993, 1.997, 25.711], [3.994, 1.997, 27.122], [3.994, 7.991, 28.536], [5.992, 7.992, 29.946], [5.992, 1.999, 31.359], [4.0, 2.005, 32.78], [3.995, 4.002, 17.255], [5.996, 3.996, 18.657], [5.997, 5.992, 20.067], [3.995, 5.993, 21.472], [3.995, 3.995, 22.885], [5.993, 3.995, 24.299], [5.993, 5.993, 25.712], [3.994, 5.993, 27.123], [3.995, 3.994, 28.532], [5.991, 3.993, 29.943], [5.99, 5.991, 31.349], [4.0, 5.988, 32.773]]}, "run_times": ["r²SCAN+rVV10 relaxation of a strained layer in VASP, 2 runs (4 to 32 atoms): 76 to 1,752 s each on 16 vCPUs (AMD EPYC, Intel Xeon).", "r²SCAN and HSE06 levels of a strained layer in VASP, 2 runs (4 to 32 atoms): 237 to 2,561 s each on 16 vCPUs (AMD EPYC, Intel Xeon).", "r²SCAN levels of a strained layer, without and with spin–orbit coupling, in VASP, 2 runs (4 to 32 atoms): 44 to 534 s each on 16 vCPUs (AMD EPYC).", "r²SCAN relaxation of the superlattice in VASP (96 atoms): 567 s on 60 vCPUs (Intel Xeon)."]}